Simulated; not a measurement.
{"formula": "Tb7FeI12", "space_group": "R-3", "property": "pair of antisites", "of": {"defect": "Fe and Tb on each other's sites", "charge": 0}, "method": {"name": "r²SCAN+rVV10 supercell, relaxed in a fixed cell", "program": "our DFT code", "known_error": "It wasn't checked against measurement; in our tests larger cells changed it by up to 0.52 eV, and may change it by more where the two atoms aren't neighbours or leave their sites."}, "notes": ["Only the neutral defect was calculated, though in a crystal with a gap a charged one may cost less.", "An element's sites are numbered in the order in which the structure lists them.", "The values leave out spin–orbit coupling.", "The remaining notes are on the crystal's structure and ground state.", "Tb is calculated as trivalent, with its 4f electrons held in the core, so their moment and levels are left out. Its PAW file is pslibrary's, regenerated with an added f projector that was set by agreement with VASP.", "The ground state leaves out spin–orbit coupling, which may narrow or close its gap.", "Without a U, the gap in r²SCAN+rVV10 of a compound with moments on an open d shell can be several times too narrow.", "r²SCAN+rVV10 can choose the wrong magnetic order, or give one to a crystal that really has none."], "caution": "Some of these results are doubtful; see the notes after them.", "values": {"energy_to_exchange_two_nearby_atoms_eV": null}, "structure": {"cell": {"a": 15.364, "c": 10.686}, "sites": [["Tb", "3a", 0, 0, 0], ["Tb", "18f", 0.0435, 0.1569, 0.3632], ["Fe", "3b", 0, 0, 0.5], ["I", "18f", 0.0168, 0.5872, 0.1616], ["I", "18f", 0.0509, 0.1815, 0.838]], "relaxed_in": "r²SCAN+rVV10", "starting_structure": "a calculated one from the Materials Project"}, "ground_state": {"method": "r²SCAN+rVV10", "program": "our DFT code", "energy_above_hull_meV_per_atom": 0, "magnetic_order_without_4f_moments": "ferrimagnetic", "kind_of_order_is_decided_in_this_method": false}, "notes_on_the_results": {"notes": ["Those differ slightly, which adds to the error of any difference between the runs, and can by itself fail a check.", "Its energy isn't settled. A pair that lies 0.17 eV above the cheapest fails a check. It changes the moments of atoms over 5.1 Å away by up to 0.6 μB, so the supercell has left the crystal's magnetic state. In a supercell of 80 atoms that repeats every 11.4 Å, the calculation gave 5.97 eV for the exchange of Fe–Tb2 (7.09 Å). The cell's net moment changed by −4.00 μB. A lone swap's energy in this crystal may be very different, so nothing here counts as a value. A learned potential (PET-OMat) gave DFT its first guess. Fe–Tb2 (2.64 Å), Fe–Tb2 (2.65 Å) and Fe–Tb2 (2.52 Å) don't count, since on relaxing one of the two atoms goes back to its own site. But the exchange of Fe–Tb2 (2.64 Å) then leaves another defect, with an atom of Tb 3.6 Å from the nearest Tb site. That takes only about 3.2 eV, on the relaxation's k-points and with no further check, so the crystal may disorder more easily than its swap suggests.", "The remaining notes are on the crystal's structure and ground state.", "The magnetic order is undecided, since the lowest states are too close to rank with confidence.", "The gap depends on the order: in r²SCAN+rVV10 and on the same k-points, another state, with opposed spins and no net moment, has a gap that is 0.07 eV wider.", "A distortion to a lower symmetry strains the crystal by up to 0.5% and shifts atoms by up to 0.07 Å, which is averaged out in the structure that is given."]}, "run_times": {"this_property": ["The learned potential PET-OMat, relaxations of a supercell with an antisite pair, 2 runs (80 atoms): 67 s (4 defect positions) and 1.8 min (3 defect positions) on 16 vCPUs (AMD EPYC).", "Our DFT code, r²SCAN+rVV10 relaxation in a fixed cell, 18 runs (80 atoms, 4 k-points, spin-polarised): from 5.8 min (8 steps) to 27 min (36 steps) on 16 vCPUs (AMD EPYC), summing to 3.7 h.", "Our DFT code, r²SCAN+rVV10 single point, 18 runs (spin-polarised): from 49 s (40 atoms, 8 k-points) to 16 min (80 atoms, 18 k-points) on 16 vCPUs (AMD EPYC), summing to 1.9 h.", "Our DFT code, r²SCAN+rVV10 single point (80 atoms, 4 k-points, spin-polarised): 12 min on 32 vCPUs (Intel Xeon).", "Our DFT code, r²SCAN+rVV10 single point, 5 runs (80 atoms, 4 k-points, spin-polarised): 23 to 25 min each on 16 vCPUs, summing to 2.0 h.", "Together these used 128 vCPU-hours.", "Its runs, timed or not, include those on the perfect crystal."]}}